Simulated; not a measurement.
{"material": "amorphous Si₇₆Al₂₄ oxynitride with 57% N", "nominal_atomic_percent": {"Al": 9.74, "N": 33.86, "O": 25.54, "Si": 30.86}, "how_its_cells_were_made": "The learned potential PET-MAD-S 1.6 cooled 6 melts of about 100 atoms (starting temperature 3900 to 4200 K) at 86 to 93 K/ps, with its pressure corrected to DFT's, to 45% of their starting temperature, and then to 300 K in a few ps. VASP, in r²SCAN+rVV10 without spin, then relaxed each glass's atoms and volume at 0 K. Springs kept the hot anions from pairing. So fast a quench leaves more disorder than a real glass has, and the composition may really crystallise or unmix.", "cell": "Number 1 of 6. One cell's values scatter about the glass's.", "atoms_in_the_cell": {"Al": 10, "N": 34, "O": 26, "Si": 31}, "structure": {"method": "A learned potential's quench, last relaxed in r²SCAN+rVV10 by our DFT code.", "cubic_cell_side_angstrom": 10.517, "positions_angstrom": {"Al": [[4.69, 8.75, 7.42], [9.66, 1.19, 7.85], [1.09, 2.16, 5.43], [4.89, 9.79, 2.55], [5.06, 4.81, 3.8], [1.19, 7.86, 1.03], [7.57, 5.24, 9.24], [6.39, 0.96, 7.77], [2.05, 2.63, 0.13], [6.14, 6.31, 1.62]], "N": [[2.44, 1.0, 5.81], [3.23, 10.21, 3.42], [10.1, 6.82, 0.82], [2.89, 9.0, 7.03], [4.02, 5.68, 8.11], [3.72, 2.29, 3.4], [5.26, 2.43, 7.28], [9.74, 5.16, 7.02], [8.7, 6.7, 8.92], [8.87, 1.34, 9.7], [0.66, 0.09, 7.95], [1.09, 5.21, 8.69], [4.95, 4.7, 5.67], [5.97, 9.92, 6.92], [0.51, 7.81, 7.83], [9.55, 9.22, 9.92], [5.69, 9.09, 4.09], [7.65, 0.3, 4.67], [8.65, 4.29, 10.4], [4.44, 10.11, 0.58], [6.87, 10.09, 10.4], [3.05, 3.24, 9.2], [3.31, 7.57, 3.88], [5.98, 6.52, 3.64], [2.4, 6.32, 6.03], [1.78, 9.03, 10.17], [1.02, 8.63, 5.08], [6.19, 0.81, 2.31], [3.01, 4.92, 3.51], [8.73, 2.14, 3.58], [1.04, 2.65, 3.65], [7.87, 5.92, 2.09], [5.03, 8.05, 9.15], [3.32, 0.57, 8.64]], "O": [[6.79, 4.71, 7.8], [5.0, 2.39, 0.98], [2.3, 1.04, 0.64], [3.47, 5.67, 10.35], [10.07, 4.34, 2.18], [4.77, 5.24, 1.85], [7.95, 5.96, 5.15], [4.91, 7.34, 6.13], [5.68, 8.02, 1.32], [5.11, 0.96, 4.95], [6.09, 3.49, 3.29], [7.59, 3.39, 5.84], [9.98, 1.65, 5.95], [8.0, 1.27, 7.08], [0.68, 6.35, 3.88], [8.7, 0.08, 1.75], [6.14, 5.87, 10.21], [2.49, 3.82, 1.44], [1.46, 3.46, 6.52], [9.77, 4.16, 4.71], [0.93, 8.66, 2.68], [2.25, 6.66, 1.61], [0.38, 2.87, 0.24], [10.08, 2.92, 8.32], [8.93, 7.8, 3.75], [5.6, 1.47, 9.4]], "Si": [[4.04, 5.89, 6.45], [1.71, 7.91, 6.54], [2.89, 10.38, 10.25], [8.71, 4.7, 5.75], [2.26, 8.94, 3.84], [2.76, 4.89, 8.98], [8.41, 1.68, 5.36], [7.86, 0.78, 2.99], [2.45, 3.33, 3.09], [2.26, 6.21, 4.31], [6.01, 3.8, 6.68], [9.2, 5.29, 1.22], [0.02, 7.84, 3.9], [2.31, 0.1, 7.28], [5.26, 2.32, 2.61], [9.53, 2.88, 9.97], [9.22, 7.62, 10.19], [0.55, 9.23, 8.94], [0.45, 4.09, 7.56], [9.99, 3.26, 3.37], [4.18, 2.1, 8.56], [3.17, 5.37, 1.61], [6.14, 10.23, 5.26], [4.77, 6.4, 9.44], [7.73, 6.59, 3.66], [5.68, 0.91, 0.48], [10.24, 6.34, 8.14], [8.53, 10.49, 0.09], [5.61, 8.94, 10.47], [3.55, 0.97, 4.51], [4.97, 7.65, 4.42]]}}, "density": {"method": "The volume that VASP's r²SCAN+rVV10 gave after the learned potential's quench.", "known_error": "It was 4% from the measured density (root mean square) in 45 oxide glasses and dense films.", "g_per_cm3": 2.9}, "thermal_conductivity": {"method": "Calculated by the harmonic theory of Allen and Feldman, in r²SCAN+rVV10 without spin, by our plane-wave PAW DFT code. That relaxed the cell's atoms again at its volume, to 0.003 eV/Å, and found its force constants by perturbation theory, at 500 eV and Γ. They were interpolated to 4×4×4 wavevectors, with the long-ranged forces of the Born charges. A mode's diffusivity sums its couplings to the others by the heat flux, and we gave that sum's delta function a Gaussian's standard deviation of 1.7 meV, which is four spacings of the lower half of the modes. The modes have Bose–Einstein statistics, and the structure is frozen at every temperature. Anharmonicity, the long free paths of sound waves, any electrons' heat and a film's interfaces are left out.", "known_error": "It usually reads low, and it failed its check on films. For about 55 bulk oxide glasses at room temperature, it gave a median 0.8 of the measured value, and 0.65 to 1.1 for eight in ten. About a quarter of those were measured as diffusivities, which we multiplied by our own heat capacities. For 19 oxide and nitride films the median was 0.8 too, but that range was 0.5 to 1.6, and it predicted the changes between one laboratory's films no better than assuming none. In–Zn and In–Ga–Zn oxides read 0.45 to 0.75, and no oxide of Hf or Zr could be checked. Other temperatures are nearly unchecked, and the cold values can be much lower still, as Si₃N₄'s was at 100 K.", "cautions": ["Some of these results are doubtful; see the notes after them."], "at_300_k_w_per_m_k": 1.25, "along_x_y_and_z_at_300_k_w_per_m_k": [1.18, 1.26, 1.3], "by_temperature_w_per_m_k": {"100 K": 0.466, "150 K": 0.745, "200 K": 0.961, "250 K": 1.12, "300 K": 1.25, "400 K": 1.41, "500 K": 1.51, "600 K": 1.58}, "notes_on_the_results": {"cautions": ["In this cell, halving or doubling the Gaussian changes the value at 100 K by 11%."]}}, "dielectric_response": {"method": "Perturbation theory in r²SCAN+rVV10 by our DFT code, on a shifted 2×2×2 mesh, with the ions' part from the harmonic modes at Γ. One soft mode can dominate that part in a cell.", "known_error": "These weren't themselves checked against measurements. In 356 oxide cells both constants were a median 2% above those of a method in VASP, whose static constant erred by about 25% against measured oxides. That one was 1.6 to 1.8 times too high for five of nine films with much La or Zr, and only 0.4 to 0.6 of the four highest measured constants, those of Nb₂O₅, SrTa₂O₆, LaLuO₃ and a bismuth borate.", "electronic_dielectric_constant": 3.37, "static_dielectric_constant": 7.32, "mean_born_charges_e": {"Al": 2.82, "N": -2.26, "O": -1.93, "Si": 3.19}}, "run_times": ["r²SCAN+rVV10 relaxation, perturbation theory with a field and Allen–Feldman sums in our DFT code (101 atoms): 423 s on 16 vCPUs (AMD EPYC)."]}